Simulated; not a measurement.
{"formula": "Mn2Pd9Ag", "space_group": "P4/mmm", "property": "magnetic ground state among collinear orders", "method": {"name": "r²SCAN", "program": "dft", "known_error": "On metals of V to Ni other than oxides and halides in our tests, it told rightly whether a magnet has a net moment or is an antiferromagnet in 82 of 96, made strong magnets' net moments 14% too large on average, and gave moments to 13 of 22 that have no magnetic order. Its competing phases and elements may have used any of our builds. Put on one zero, their energies agreed within 0.13 meV per atom in nine of ten, but about one magnetic run in fifty ended in another state."}, "notes": ["The moments are spins alone, and a site's is that within a sphere whose radius is about 0.4 of its atom's shortest bond.", "A label such as Pd2 counts that element's sites, in the structure's order.", "Plain r²SCAN's moments in the antiferromagnetic metals that we tested were about right where the measured ones are large, but 1 to 2 μB too high where those are about 2 μB or less. Plain r²SCAN also gives moments, small or large, to many metals that have no magnetic order."], "caution": "Some of these results are doubtful; see the notes after them.", "structure": {"cell": {"a": 3.923, "c": 11.737}, "sites": [["Mn", "2g", 0, 0, 0.3345], ["Pd", "1c", 0.5, 0.5, 0], ["Pd", "2e", 0, 0.5, 0.5], ["Pd", "2h", 0.5, 0.5, 0.336], ["Pd", "4i", 0, 0.5, 0.1719], ["Ag", "1a", 0, 0, 0]], "relaxed_in": "r²SCAN", "starting_structure": "a calculated one from the Alexandria database"}, "values": {"magnetic_order": "antiferromagnetic", "kind_of_order_is_decided_in_this_method": false, "net_moment_μB_per_formula_unit": 0.0, "site_moments_μB": {"Mn": [4.18, -4.18], "Pd2": [0.27, -0.27], "Pd3": [0.25, -0.25], "Pd4": [0.18, -0.18]}, "list_of_orders": [{"order": "the ground state's order (spins opposed in none of the Mn–Mn pairs at 3.89 Å, none at 3.92 Å and all at 7.88 Å)", "energy_meV_per_magnetic_atom": -8.5}, {"order": "spins opposed in all of the Mn–Mn pairs at 3.89 Å, none at 3.92 Å and all at 7.88 Å", "energy_meV_per_magnetic_atom": -2.7}, {"order": "parallel spins", "energy_meV_per_magnetic_atom": 0}, {"order": "spins opposed in all of the Mn–Mn pairs at 3.89 Å, none at 3.92 Å and none at 7.88 Å", "energy_meV_per_magnetic_atom": 25}]}, "ground_state": {"method": "r²SCAN", "program": "dft", "energy_above_hull_meV_per_atom": 10}, "notes_on_the_results": {"notes": ["By their coarse meshes of k-points, the list's energies can be several meV off.", "The magnetic order is undecided, since the lowest states are too close to rank with confidence. One of them has a net moment of 10.8 μB per formula unit, and the values are for another. Spins are parallel out to 6.77 Å, and opposed in 1/5 of the Mn–Mn pairs at 7.85 Å and in none at 8.76 Å. The spins form (001) layers 3.9 to 7.9 Å apart, two up and two down.", "This is the lowest state found from 13 collinear starts. The list's distances and energies, per Mn, are from rougher runs with fewer k-points, on the structure relaxed from parallel spins. With the two compared states relaxed and with the full k-points, this state lies 1.1 meV per Mn below parallel spins. The list leaves out further states, from +39 up."]}}